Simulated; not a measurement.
{"property": "adsorption energy", "adsorbate": "PH3", "adsorbate_name": "phosphine", "adsorbate_formula": "H3P", "surface": "bare IrO₂(110)", "series": ["Adsorption of the hydrides of Si, P, S and Cl on bare IrO₂(110), changing the element", "Adsorption of PH3 on the bare (110) faces of rutile oxides, changing the metal"], "definition": "The energy of the slab with one adsorbate, less those of the relaxed clean slab and the free adsorbate, so that a negative one means binding. It has no zero-point, thermal or spin–orbit term.", "method": "Plane-wave PAW DFT, with a dipole correction and Gaussian smearing of 0.2 eV, extrapolated to none. r²SCAN+rVV10 relaxed the slabs at a cutoff of 570 eV with a shifted 2×2 mesh, and their energies are single points with a Γ-centred 3×3 mesh. rev-vdW-DF2, vdW-DF2 and RPBE each relaxed the lowest structure and its references again, with no search of its own (so a looser form may be lower in it) and with the slab scaled to its own lattice, at 510 eV (570 for vdW-DF2). The free adsorbate is in a box, at Γ with 0.01 eV of smearing. The DFT code's cutoffs are the middle of a smooth edge, and its single points have its search for lower electronic states. The slab's runs have no spin.", "slab": "The slab was cut from the bulk crystal, with 3 trilayers. The lowest is held at the bulk's places. Its cell has 72 O and 36 Ir, and one adsorbate on one side, which is 0.83 per nm².", "search": "The learned potential PET-MAD with D3 and another learned potential proposed poses from 208 starts and 48 further moves. DFT took a few steps in 8 trials, and went on to relax 4. The search was for the whole molecule, and didn't look for its reactions, whose products may lie much lower. Starts were put in contact, so a barrier may lie between the gas and a structure here.", "known_errors": "Against 5 measured energies of small molecules on RuO₂, IrO₂ and TiN, r²SCAN+rVV10 failed our check. It missed them by 0.47 eV on average (41% of their mean), mostly binding too strongly. The other methods' errors in the energies were 31% in rev-vdW-DF2, 17% in vdW-DF2 and 36% in RPBE. None of those adsorbates had P. Against the RPA on its own structures, on Cu, Ru, Mo and TiN, r²SCAN+rVV10 bound molecules more strongly by 0.42 eV on average (44%, in 38 cases), and atoms and radicals by 0.45 eV (12%, in 17). rev-vdW-DF2 did so by 21% and 13%. In 70 random cases, two searches that were at least as thorough as this one differed by over 0.05 eV in five (by up to 1.2 eV, or about 50%), and in a sixth only one of them found a minimum with the molecule whole. So a lower structure is missed in a few per cent or more. In 25 cases, 1.3 to 2 times the area moved the energy by 0.02 eV on average (1%), and 0.19 at most. On ten metallic faces two more held layers moved CO's and O's energies by 0.06 eV on average (2%), and by 0.13 at most.", "notes": ["This thin slab shears by about 0.2 Å across its rows, which a thick one may not."], "adsorption_energy_eV": {"r²SCAN+rVV10": -2.69, "rev-vdW-DF2": -2.45, "vdW-DF2": -2.08, "RPBE": -1.78}, "agreement": "The 4 functionals agree on the sign. They span 0.91 eV, or 34% of r²SCAN+rVV10's value.", "lower_product_from_another_start": {"about": "So in r²SCAN+rVV10 the whole adsorbate is at best metastable. The barrier to this wasn't calculated and may be high, and other products may lie lower.", "binding": "It is split into PH2 (bonded to the surface's Ir and O) and H (bonded to the surface's Ir). Within the adsorbate 1 P–H bond opened.", "energy_from_the_same_zero_eV": {"r²SCAN+rVV10": -2.83, "rev-vdW-DF2": -2.35, "vdW-DF2": -1.71, "RPBE": -1.57}}, "log10_of_the_desorption_rate_per_s": {"about": "Only an estimate, which takes the binding energy for the barrier. Its prefactor of 1e15 per second is assumed, and could be off by two or three powers of ten. Each 0.1 eV of error in the energy is about another, and r²SCAN+rVV10 mostly binds too strongly, so the true rate is probably higher, and may lie outside the range. A reaction may come first.", "150 °C": {"r²SCAN+rVV10": -17, "range_over_the_functionals": [-17, -6]}, "300 °C": {"r²SCAN+rVV10": -9, "range_over_the_functionals": [-9, -1]}}, "in_r²SCAN+rVV10": {"geometry": {"about": "A bond here is a distance within 0.4 Å of the sum of two covalent radii, or 0.3 Å with H.", "binding": "Its P is bonded to 1 Ir of the surface.", "bonds_to_the_surface": {"adsorbate P (which had bonds to 3 H) to surface Ir (which had 5 O among its neighbours)": {"ang": [2.25], "bond_index_ICOBI": [0.73]}}, "height_of_its_lowest_P_over_the_outermost_O_ang": 1.11, "its_most_changed_bonds_free_and_adsorbed_ang": {"P–H": [[1.419, 1.407], [1.419, 1.407], [1.419, 1.408]]}, "angles_free_and_adsorbed_deg": {"at its bonded P": [[92.8, 92.8, 92.8], [102.4, 102.7, 102.7]]}, "largest_move_in_the_slab_but_for_H_ang": {"Ir": 0.14}, "shortest_distance_to_its_periodic_images_ang": 9.48}, "parts_of_the_energy_eV": {"straining_the_slab": 0.28, "straining_the_adsorbate": 0.17, "joining_the_two_in_those_shapes": -3.14}, "rVV10's_term_within_the_whole_eV": -0.25, "bader_charges_e": {"net_on_the_adsorbate's_atoms": 0.45, "at_its_closest_bonds_before_and_after": {"adsorbate P (which had bonds to 3 H)": [1.52, 1.92], "surface Ir (which had 5 O among its neighbours)": [1.64, 1.42]}}, "dipole_of_the_free_adsorbate_debye": 0.64, "work_function_clean_and_covered_eV": [6.08, 5.32], "d_band_centre_of_the_clean_site_from_the_fermi_level_eV": {"Ir": -1.92}, "vibrations": {"about": "Harmonic and unscaled. The slab is fixed but for atoms bonded to the adsorbate (unless 6.5 or more times as heavy as their partner), so some modes are partly the slab's. The zero-point change is with all of it fixed. The adsorbed list has only modes with over 12% of their kinetic energy on the adsorbate. Modes against the surface are rough, and those under 100 cm⁻¹ aren't listed.", "free_per_cm": [2404, 2403, 2392, 1132, 1132, 1000], "adsorbed_per_cm": [2470, 2465, 2448, 1106, 1078, 989, 602, 595, 361, 159], "change_of_zero_point_energy_on_adsorption_eV": 0.12}, "other_relaxed_structures": [{"binding": "Its P is bonded to 1 Ir of the surface.", "closest_bonds": ["adsorbate P (which had bonds to 3 H) to surface Ir (which had 5 O among its neighbours), 2.25 Å"], "energy_from_the_same_zero_eV": -2.66}], "structure": {"about": "In Å, from the slab's nearest atom, with z along the outward normal.", "cell_ang": [[11.395, 0.0, 0.0], [-4.374, 10.522, 0.0], [0.0, 0.0, 26.0]], "adsorbate": ["P -0.11 -0.17 2.24", "H 0.41 -1.36 2.78", "H 0.56 0.82 2.97", "H -1.41 -0.14 2.78"], "nearest_atoms_of_the_slab": ["Ir 0.00 0.00 0.00", "O 1.76 2.64 1.13", "O 0.67 -1.90 -0.10", "O -2.01 -0.11 -0.10", "O -1.71 -2.57 1.13", "O 2.01 0.13 0.01", "O -0.65 1.90 0.01", "O 0.89 -4.35 1.13", "O -4.36 -0.85 1.13", "Ir -0.43 -3.50 -0.04", "Ir -3.07 -1.74 -0.04", "Ir -2.63 1.76 -0.15", "Ir 2.64 -1.76 -0.15"]}}, "as_the_other_functionals_relaxed_it": {"rev-vdW-DF2": {"lattice_longer_by_percent": 0.6, "bond_from_its_P_to_Ir_ang": 2.27}, "vdW-DF2": {"lattice_longer_by_percent": 3.3, "bond_from_its_P_to_Ir_ang": 2.32}, "RPBE": {"lattice_longer_by_percent": 1.7, "bond_from_its_P_to_Ir_ang": 2.28}}, "orbital_levels_from_the_vacuum_eV": {"about": "An empty level within 1.2 eV of the vacuum is left out.", "r²SCAN+rVV10": {"free_adsorbate": {"highest_filled": -6.95}}}, "runs_below": "They are those on the slab with its adsorbate, and any that ran out of memory. The references' had like inputs, and are left out with their warnings. The first steps were stopped after six on purpose, which the DFT code can call a failure.", "run_times": ["relaxations with a learned potential, and not DFT (112 atoms): 17 s on one shared H100.", "search for poses with the learned potential PET-MAD-S 1.6.0 and D3 (112 atoms): 1,077 s on 16 vCPUs (AMD EPYC).", "r²SCAN+rVV10 first steps from several poses in the DFT code, 3 runs (112 atoms): 176 to 1,362 s each on 8 vCPUs (AMD EPYC, Intel Xeon).", "r²SCAN+rVV10 relaxation, 3 runs (112 atoms): 245 to 576 s each on 8 vCPUs (AMD EPYC, Intel Xeon).", "r²SCAN+rVV10 forces at displaced structures, for vibrations, in the DFT code (112 atoms): 1,924 s on 8 vCPUs (AMD EPYC).", "run in the DFT code that needed more memory, 2 runs: 406 to 1,252 s each on 8 vCPUs (AMD EPYC, Intel Xeon).", "r²SCAN+rVV10 single point (112 atoms): 511 s on 16 vCPUs (AMD EPYC).", "r²SCAN+rVV10 single point, 2 runs (112 atoms): 990 to 1,028 s each on 8 vCPUs (Intel Xeon).", "rev-vdW-DF2 relaxation, 2 runs (112 atoms): 234 to 467 s each on 8 vCPUs (Intel Xeon).", "rev-vdW-DF2 single point, 2 runs (112 atoms): 197 to 286 s each on 8 vCPUs (Intel Xeon).", "vdW-DF2 relaxation, 2 runs (112 atoms): 284 to 679 s each on 8 vCPUs (AMD EPYC, Intel Xeon).", "vdW-DF2 single point, 2 runs (112 atoms): 74 to 447 s each on 16 vCPUs (AMD EPYC, Intel Xeon).", "RPBE relaxation, 2 runs (112 atoms): 277 to 327 s each on 8 vCPUs (Intel Xeon).", "RPBE single point, 2 runs (112 atoms): 191 to 412 s each on 8 vCPUs (Intel Xeon)."]}